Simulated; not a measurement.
{"formula": "Y2Cu4Ga3Al", "space_group": "P-4m2", "property": "orbital make-up of the electronic states", "method": {"name": "r²SCAN, with Löwdin's projections of the states", "program": "our DFT code", "known_error": "In our tests on 61 crystals, our DFT code and VASP agreed within 0.05 eV on a centre and 1 point on a share nine times in ten, but another choice of orbitals often changes a share by 10 to 60% of itself, and typically moves a centre by 0.1 eV, or by 0.3 for an early metal's d and 0.7 for a metal's p."}, "notes": ["Our DFT code projects the states on free atoms' orbitals, made orthogonal by Löwdin's method, and our own script averages over energy, so counts and shares are approximate.", "A shell's centre is the mean energy of the middle 80% of its filled states, over all its element's atoms, and its marks are the means around their 10% and 90% points. Its count includes its share of the bonds, so a formally empty shell has one too.", "Energies are from the Fermi level, and states are counted down to −12 eV, or −17 for Y 4d, Ga 4s, Ga 4p and Al 3p. A shell may have gaps between its marks, so its centre is a mean and needn't be a level. Weight in a distant band can pull a mark far out, and the centre too.", "Densities of states are of both spins, and are converged to about 5%, except beside narrow peaks and in dips. Those at the Fermi level are averaged over about 0.1 eV, so beside a steep edge they take in its tail.", "The rest of the states lies in shells that aren't named, such as most elements' outer s, or in no orbital, as between the atoms. Most metals' empty p shells aren't projected on, so their neighbours' counts and shares take in part of that weight.", "The d shell of Y is wide enough to take in part of the neighbours' states, so its weight in the filled states and at the Fermi level can be too high."], "values": {"filled_shells": {"Y 4d": {"electrons_per_atom": 2.1, "centre_eV": -2.27, "lower_mark_eV": -6.6, "upper_mark_eV": -0.3}, "Cu 3d": {"electrons_per_atom": 9.7, "centre_eV": -3.44, "lower_mark_eV": -4.2, "upper_mark_eV": -2.6}, "Ga 4s": {"electrons_per_atom": 1.2, "centre_eV": -6.72, "lower_mark_eV": -8.9, "upper_mark_eV": -2.0}, "Ga 4p": {"electrons_per_atom": 2.6, "centre_eV": -2.71, "lower_mark_eV": -5.9, "upper_mark_eV": -0.5}, "Al 3p": {"electrons_per_atom": 2.4, "centre_eV": -3.16, "lower_mark_eV": -7.8, "upper_mark_eV": -0.6}}, "states_at_the_fermi_level_per_eV_per_atom": 0.45, "mean_states_per_eV_per_atom_in_ranges_from_the_fermi_level": {"−1.5 to 0 eV": 0.52, "−0.3 to 0 eV": 0.45, "0 to 0.3 eV": 0.41, "0 to 1.5 eV": 0.31}, "shares_at_the_fermi_level_percent": {"Y 4d": 38, "Ga 4p": 32, "Cu 3d": 11, "Al 3p": 7, "Ga 4s": 3, "the rest": 9}, "states_at_the_fermi_level_per_eV_per_atom_of_its_element": {"Y 4d": 0.86, "Cu 3d": 0.13, "Ga 4s": 0.039, "Ga 4p": 0.48, "Al 3p": 0.34}}, "structure": {"cell": {"a": 4.076, "c": 10.128}, "sites": [["Y", "2g", 0, 0.5, 0.2455], ["Cu", "1a", 0, 0, 0], ["Cu", "1b", 0.5, 0.5, 0], ["Cu", "2g", 0, 0.5, 0.6358], ["Ga", "1c", 0.5, 0.5, 0.5], ["Ga", "2g", 0, 0.5, 0.8703], ["Al", "1d", 0, 0, 0.5]], "relaxed_in": "r²SCAN", "starting_structure": "a calculated one from the Alexandria database"}, "ground_state": {"method": "r²SCAN", "program": "our DFT code", "energy_above_hull_meV_per_atom": 7, "magnetic_order": "none"}, "notes_on_the_results": {"notes": ["Within 1.5 eV of the Fermi level the density of states, per eV and atom and averaged over about 0.1 eV, is highest (0.58) at −0.80 eV. Within 1.5 eV of the Fermi level it is lowest (0.17) at the upper end of that range."]}, "run_times": {"this_property": ["Our DFT code, r²SCAN single point with density of states (10 atoms, 324 k-points, 1,792-point k-mesh for the density of states): 38 s on 16 vCPUs (AMD EPYC)."]}}